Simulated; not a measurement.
{"formula": "KLi2MnBr6", "space_group": "P-1", "property": "electric field gradients and quadrupole couplings", "method": {"name": "r²SCAN+U+rVV10 (U = 1.7 eV on Mn)", "program": "dft", "known_error": "In our tests on 74 crystals, none a known magnet or with a U, 83 quadrupole couplings lay typically 10% from the measured ones, but small ones can be far off, and in four salts with nearly degenerate d orbitals Fe's Mössbauer splittings were mostly 1.6 to 3 times too large."}, "notes": ["The gradients are for atoms at rest. Vzz is the tensor's principal value of largest size. A coupling is the size of eQVzz/h, for the isotope's tabulated quadrupole moment Q (Stone, IAEA, INDC(NDS)-0833, 2021). A site's number counts its element's sites in the structure's order.", "The gradients are those of the magnetic state, whose order, uneven filling of the orbitals or slight distortion can give a site a gradient or an asymmetry that the structure's symmetry forbids. Where it makes a site's atoms differ, the largest is given. An NQR line leaves out the hyperfine field of that order, which would split it.", "The remaining notes are on the crystal's structure and ground state.", "In our tests on five chlorides and bromides, the gap in r²SCAN with a U was up to 1.5 eV too narrow.", "r²SCAN+U+rVV10 can choose the wrong magnetic order, or give one to a crystal that really has none."], "caution": "The crystal's structure or ground state is in some doubt; see the notes after the results.", "structure": {"cell": {"a": 6.522, "b": 6.56, "c": 8.433, "alpha": 69.91, "beta": 66.49, "gamma": 63.19}, "sites": [["K", "1a", 0, 0, 0], ["Li", "2i", 0.1501, 0.1677, 0.4902], ["Mn", "1h", 0.5, 0.5, 0.5], ["Br", "2i", 0.1143, 0.4448, 0.6946], ["Br", "2i", 0.2515, 0.8873, 0.2948], ["Br", "2i", 0.4466, 0.7501, 0.6897]], "relaxed_in": "r²SCAN+U+rVV10 (U = 1.7 eV on Mn)", "starting_structure": "a calculated one from the Alexandria database"}, "values": {"sites": {"K": {"Vzz_1e21_V_per_m2": -1.5, "asymmetry": 0.34, "isotope": "39K", "quadrupole_coupling_size_MHz": 2.19, "highest_NQR_line_MHz": 1.12}, "Li": {"Vzz_1e21_V_per_m2": 0.066, "asymmetry": 0.27, "isotope": "7Li", "quadrupole_coupling_size_MHz": 0.064, "highest_NQR_line_MHz": 0.032}, "Mn": {"Vzz_1e21_V_per_m2": -2.66, "asymmetry": 0.1, "isotope": "55Mn", "quadrupole_coupling_size_MHz": 21.2, "highest_NQR_line_MHz": 6.36}, "Br1": {"Vzz_1e21_V_per_m2": 30.3, "asymmetry": 0.12, "Vzz_axis": "towards a neighbouring Mn", "isotope": "79Br", "quadrupole_coupling_size_MHz": 226, "highest_NQR_line_MHz": 113}, "Br2": {"Vzz_1e21_V_per_m2": 8.02, "asymmetry": 0.21, "Vzz_axis": "towards a neighbouring Mn", "isotope": "79Br", "quadrupole_coupling_size_MHz": 59.8, "highest_NQR_line_MHz": 30.2}, "Br3": {"Vzz_1e21_V_per_m2": 31.6, "asymmetry": 0.09, "Vzz_axis": "towards a neighbouring Mn", "isotope": "79Br", "quadrupole_coupling_size_MHz": 236, "highest_NQR_line_MHz": 118}}}, "ground_state": {"method": "r²SCAN+U+rVV10", "program": "dft", "energy_above_hull_meV_per_atom": 61, "magnetic_order": "antiferromagnetic", "kind_of_order_is_decided_in_this_method": false}, "notes_on_the_results": {"notes": ["By Löwdin's projections, Br1's p orbital along the axis of Vzz holds 1.67 electrons, and the two across it 1.93 each on average; Br2's p orbital along the axis of Vzz holds 1.86 electrons, and the two across it 1.92 each on average; Br3's p orbital along the axis of Vzz holds 1.66 electrons, and the two across it 1.93 each on average. These counts move charge from anions to cations, so they compare only between sites with like neighbours, and to about 0.03 electron. In our tests such counts followed large changes of a gradient, but not always those of about 10%.", "The remaining notes are on the crystal's structure and ground state.", "The magnetic order is undecided, since the lowest states are too close to rank with confidence.", "The gap depends on the order: in r²SCAN+U+rVV10 and on the same k-points, another state, with a net moment of 4.0 μB per formula unit, has a gap that is 0.13 eV narrower.", "The electrons with a U may settle in several states, and this is the lowest that a search found in this cell."]}, "run_times": {"this_property": ["r²SCAN+U+rVV10 single point with electric field gradients (20 atoms, 84 k-points, spin-polarised): 24 s on 16 vCPUs (AMD EPYC).", "r²SCAN+U+rVV10 single point (20 atoms, 84 k-points, spin-polarised): 43 s on 16 vCPUs (Intel Xeon).", "Together these used 18 vCPU-minutes."]}}